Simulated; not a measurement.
{"formula": "Ir3Si5", "space_group": "P2_1/c", "property": "surface energy and band edges", "of": {"face": "(0 1 1)", "termination": "Si, with half a plane of Si at 0.42 Å, half a plane of Ir4Si2 at 0.97 Å, Ir at 1.18 Å, half a plane of Si at 1.36 Å, Si at 1.50 Å, Si at 1.63 Å and IrSi at 2.48 Å beneath it as cut"}, "method": {"name": "r²SCAN on a slab, with HSE06 for the band edges that are marked so", "program": "dft", "known_error": "In our tests on ten faces, ionisation energies were on average 0.4 eV off in HSE06 and 0.8 in r²SCAN, and up to 1.1 and 1.7 too low (MgO), and seven faces' affinities 0.3 and 0.4 eV off on average, and up to 0.9 and 1.2; the surface energy is untested."}, "notes": ["The band edges are the crystal's own, and leave out the face's states in the gap.", "The cut isn't flat, but goes round some atoms.", "The slab is bare and stoichiometric. A learned potential (PET-OMat) chose its cut and starting positions, from which r²SCAN relaxed it, with its middle held. A reconstruction may have been missed.", "The values leave out spin–orbit coupling.", "The remaining notes are on the crystal's structure and ground state.", "In an intermetallic compound, boride, carbide or silicide of a transition metal, the gap in r²SCAN can be too wide as well as too narrow."], "structure": {"cell": {"a": 6.427, "b": 14.223, "c": 11.563, "beta": 116.51}, "sites": [["Ir", "4e", 0.0491, 0.2475, 0.2557], ["Ir", "4e", 0.0801, 0.5432, 0.2725], ["Ir", "4e", 0.2332, 0.6642, 0.9941], ["Ir", "4e", 0.236, 0.6662, 0.6329], ["Ir", "4e", 0.4283, 0.0983, 0.1111], ["Ir", "4e", 0.4324, 0.0933, 0.6033], ["Si", "4e", 0.0482, 0.1495, 0.0912], ["Si", "4e", 0.0732, 0.1573, 0.4316], ["Si", "4e", 0.1339, 0.1094, 0.6716], ["Si", "4e", 0.1387, 0.1133, 0.8912], ["Si", "4e", 0.2569, 0.5105, 0.924], ["Si", "4e", 0.2587, 0.5123, 0.7052], ["Si", "4e", 0.328, 0.5566, 0.165], ["Si", "4e", 0.3507, 0.5627, 0.5086], ["Si", "4e", 0.3827, 0.7482, 0.8562], ["Si", "4e", 0.4473, 0.2197, 0.3066]], "relaxed_in": "r²SCAN", "starting_structure": "a calculated one from the Materials Project", "slab": {"atoms": 192, "thickness_A": 25.1, "surface_cell": {"a": 6.43, "b": 17.63, "gamma": 85.9}}}, "values": {"surface_energy_J_per_m2": 1.85, "ionisation_energy_eV": 5.08, "electron_affinity_eV": 3.99, "ionisation_energy_hse06_eV": 5.23, "electron_affinity_hse06_eV": 3.73, "gap_at_face_eV": 0.14, "filled_surface_states_above_valence_top_eV": 0.17, "empty_surface_states_below_conduction_bottom_eV": 0.79, "tensile_surface_stress_averaged_over_directions_N_per_m": 0.5, "outer_atoms_move_out_from_slab_middle_A": {"Si": -0.35}}, "ground_state": {"method": "r²SCAN", "program": "dft", "energy_above_hull_meV_per_atom": 0, "magnetic_order": "none"}, "notes_on_the_results": {"notes": ["The band edges in HSE06 rest on its gap for the crystal, of 1.50 eV. In our tests on eight semiconductors of Ru or Ir, HSE06's gaps were 0.3 eV wider than measured on average, and r²SCAN's were the nearer in six.", "The cut breaks 17.7 Ir–Si (2.32 to 2.55 Å) and 3.5 Si–Si (2.53 to 2.61 Å) bonds per nm², besides 3.5 Ir–Ir (2.92 to 3.02 Å) contacts, for the two new faces together."]}, "run_times": {"this_property": ["The learned potential PET-OMat, first guess at the structure, which DFT may not use (64 atoms): 19 s on 4 vCPUs (AMD EPYC).", "The learned potential PET-OMat, screening and relaxations of candidate slabs, 4 runs: from 3.0 min (at most 128 atoms, 1 face) to 9.1 min (at most 128 atoms, 9 faces) on 16 vCPUs, summing to 22 min.", "r²SCAN relaxation in a fixed cell, 11 runs (cell with vacuum): from 42 s (64 atoms, 6 k-points, 5 steps) to 11 min (128 atoms, 24 k-points, 7 steps) on 16 vCPUs (AMD EPYC), summing to 45 min.", "r²SCAN single point, 15 runs: from 31 s (64 atoms, 8 k-points, cell with vacuum) to 13 min (128 atoms, 54 k-points, cell with vacuum) on 16 vCPUs (AMD EPYC), summing to 56 min.", "r²SCAN single point with band energies, 4 runs: from 17 s (64 atoms, 8 k-points, bands at 1 k-point) to 15 min (192 atoms, 24 k-points, bands at 14 k-points, cell with vacuum) on 16 vCPUs (AMD EPYC), summing to 25 min.", "HSE06 single point with band energies (64 atoms, 6 k-points, bands at 3 k-points): 62 s on 32 vCPUs (AMD EPYC).", "HSE06 single point, 2 runs (128 atoms, cell with vacuum): 2.0 h (3 k-points) and 7.3 h (4 k-points) on 32 vCPUs.", "HSE06 single point, 2 runs (64 atoms, 8 k-points, cell with vacuum): 4.8 to 5.4 min each on 16 vCPUs (AMD EPYC).", "Together these used 339 vCPU-hours.", "These runs were for 4 cuts of its faces together."]}}